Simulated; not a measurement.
{"formula": "ScNb3S6", "space_group": "P6_322", "property": "band gap under pressure", "method": {"name": "r²SCAN, from cells of slightly less and more volume with the shape and atoms relaxed, at 0 K", "program": "dft", "known_error": "In our tests of r²SCAN on nine mostly stiff crystals without moments, the gap's dE/d ln V was on average 1.0 eV from the measured one and its dE/dP 7 meV per GPa, though a soft crystal's error per GPa can be many times that."}, "caution": "Some of these results are doubtful; see the notes after them.", "values": {"gap_slope_with_pressure_meV_per_GPa": -3.7, "gap_slope_with_log_volume_eV": 0.34, "least_direct_gap_slope_with_log_volume_eV": -1.64, "hydrostatic_bulk_modulus_GPa": 92.7}, "structure": {"cell": {"a": 5.809, "c": 12.968}, "sites": [["Sc", "2c", "1/3", "2/3", 0.25], ["Nb", "2a", 0, 0, 0], ["Nb", "4f", "1/3", "2/3", 0.5012], ["S", "12i", -0.0003, 0.3317, 0.1212]], "relaxed_in": "r²SCAN", "starting_structure": "a guess, made by putting other elements into another crystal's structure, and relaxing or resizing it with learned potentials"}, "ground_state": {"method": "r²SCAN", "program": "dft", "energy_above_hull_meV_per_atom": 0, "band_gap_eV": 0.37, "magnetic_order": "none"}, "notes_on_the_results": {"notes": ["With 1% less and more volume (steps of 0.01 in ln V), and the shape and atoms relaxed, the pressure changes by +0.94 and −0.91 GPa, which is a bulk modulus of 92.7 GPa. Each 1% of volume changes a by 0.28% and c by 0.43%.", "The r²SCAN gap changes by −4 meV when squeezed and by +3 meV when stretched, so dE/d ln V is 0.34 eV and dE/dP is −3.7 meV per GPa.", "The least direct gap changes by +16 meV when squeezed and by −17 meV when stretched, so its dE/d ln V is −1.64 eV and its dE/dP is 17.7 meV per GPa.", "A slope of under 1 eV in the volume is within the method's error, so even its sign is unsure.", "The remaining notes are on the crystal's structure and ground state.", "In r²SCAN, a gap as narrow as this crystal's is often half the real one, or less."]}, "run_times": {"this_property": ["r²SCAN relaxation in a fixed cell, 5 runs (20 atoms, 147 k-points): from 13 s (2 steps) to 24 s (4 steps) on 16 vCPUs, summing to 85 s.", "r²SCAN single point with band energies, 3 runs (20 atoms, 81 k-points, bands at 36 k-points): 9 to 13 s each on 16 vCPUs (AMD EPYC), summing to 34 s.", "Together these used 32 vCPU-minutes."]}}